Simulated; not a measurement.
{"formula": "Y5Rh4Ir", "space_group": "P4/mmm", "property": "optical response and colour of a metal", "method": {"name": "r²SCAN", "program": "dft", "known_error": "In our tests on 21 metals, its reflectance near 633 nm missed the measured one by 4 percentage points in the median, but by 19 to 28 in copper, TiN and AuAl₂, and in an earlier test by 38 in VN."}, "notes": ["The spectrum is that of independent particles, without local fields or spin–orbit coupling. The free electrons' damping isn't calculated, but taken as 0.1 eV. The transitions between bands are smeared by 0.1 eV, and their lifetimes, which would smooth peaks and dips, are left out.", "A reflectance is a flat surface's at normal incidence, and the colour is that of its mirror reflection in daylight. They and ε are means over polarisations. The film is free-standing and has that mean ε, and the sunlight is AM1.5G. The sphere is far smaller than the wavelength, and a value for a range is a mean over photon energy. The dip is the lowest clear local minimum from 390 to 750 nm, and its place is only rough.", "These are the figures of the magnetic order that is given, and can change much with that order. The plasma energy and colour can be far off if the moments are false.", "The lowest plasmon is taken as the first energy at which ε₁ rises through zero with an ε₂ under 2, or under 5 if that zero is sharp. The strongest peak of energy loss can lie far higher. Over 8 eV ε₁ often grazes zero, so the plasmon can be many eV wide, and another zero could have counted. Its energy hasn't been tested against measurement."], "caution": "The crystal's structure or ground state is in some doubt; see the notes after the results.", "values": {"unscreened_plasma_energy_of_free_electrons_eV": 3.95, "least_unscreened_plasma_energy_over_polarisations_eV": 3.74, "polarisation_of_plasmon_and_onset": "along c", "lowest_plasmon_eV": 10.62, "interband_onset_eV": null, "reflectance_percent": {"450 nm": 31, "550 nm": 46, "633 nm": 58, "650 nm": 60}, "permittivity_at_633_nm": {"ε1": -5.8, "ε2": 9.1}, "dip_in_reflectance": {"wavelength_nm": 480, "reflectance_percent": 31}, "interband_ε2": {"0.5 eV": 88, "0.75 eV": 53, "1 eV": 34, "1.25 eV": 21, "1.5 eV": 15, "2 eV": 8.6, "3 eV": 8.8, "5 eV": 10}, "plasmonic_quality_−ε1/ε2_at_633_nm": 0.64, "colour_CIELAB": {"L*": 73, "a*": 6, "b*": 18, "C*": 19}, "sunlight_absorbed_by_an_opaque_piece_percent": 39, "daylight_through_a_10_nm_film_percent": 47, "width_of_hyperbolic_range_eV": 0.0, "absorption_of_a_small_sphere_in_water_um2_per_um3": {"400 to 700 nm": 24, "700 to 1350 nm": 5.5}, "mean_interband_ε2_from_800_to_2500_nm": 38}, "structure": {"cell": {"a": 3.422, "c": 17.025}, "sites": [["Y", "1a", 0, 0, 0], ["Y", "2g", 0, 0, 0.1999], ["Y", "2g", 0, 0, 0.4004], ["Rh", "2h", 0.5, 0.5, 0.0999], ["Rh", "2h", 0.5, 0.5, 0.2989], ["Ir", "1d", 0.5, 0.5, 0.5]], "relaxed_in": "r²SCAN", "starting_structure": "a calculated one from the Alexandria database"}, "ground_state": {"method": "r²SCAN", "program": "dft", "energy_above_hull_meV_per_atom": 7, "magnetic_order": "ferromagnetic", "kind_of_order_is_decided_in_this_method": false}, "notes_on_the_results": {"notes": ["The free electrons' plasma energy is 3.95 eV (3.7 across c and 4.3 along c). The plasmon is given for light polarised along c, where the crystal conducts best. That polarisation's ε₁ first rises through zero at 2.44 eV, but with an ε₂ of 6.4 that is too damped to count as a plasmon. The lowest zero that is sharp, or has little loss, is the plasmon at 10.62 eV.", "Up to 8 eV, the mean ε₂ of the transitions between bands has a local peak of 13 at 4.4 eV. For light polarised along c, the ε₂ of the transitions between bands is already over 1 at 0.3 eV, the lowest energy that is looked at, so no onset is given. A clear window, in which it stays under 1 just above the plasmon, is looked for only where the plasmon lies under 5 eV.", "At 633 nm, depending on the polarisation, it reflects 59% across c and 56% along c, a contrast of 3 points.", "Between 0.5 and 5 eV, a small sphere of it in water absorbs with its most prominent peak at 2.40 eV, where its cross-section for each volume is 34 μm² per μm³ and ε is −0.97 + 6.6i for the polarisation that absorbs most. By 5 eV that cross-section has risen further, to 52. The sphere's plasmon needs ε₁ near −3.5 and a small ε₂.", "The remaining notes are on the crystal's structure and ground state.", "The magnetic order is undecided, since the lowest states are too close to rank with confidence. DFT often gives a metal weak moments that the real one lacks, so this one's may not be real."]}, "run_times": {"this_property": ["r²SCAN single point with independent-particle optics (10 atoms, 400 k-points, 180 bands, k·p interpolation between the k-points, spin-polarised): 5.0 min on 4 vCPUs (AMD EPYC)."]}}